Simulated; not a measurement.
{"formula": "Tl4H4Te2O10·10H2O", "space_group": "P-1", "property": "relaxed structure and formation energy", "method": {"name": "r²SCAN+rVV10", "program": "our DFT code", "known_error": "On molecular and organic crystals with hydrogen in our tests, none with a Hubbard U, it put 14 formation energies 0.1 eV per atom below their measured enthalpies, and made volumes 5% too small, on average. Its competing phases and elements may have used any of our builds. Put on one zero, their energies agreed within 0.13 meV per atom in nine of ten, but about one magnetic run in fifty ended in another state."}, "notes": ["The values with spin–orbit coupling rest on a further run, with no atom moved. All the others leave it out. In our tests on six compounds, our DFT code and VASP differed by 0.01 eV per atom on average in the coupling's effect on the formation energy.", "The hull is built from a list of measured and predicted phases of these elements, in the same method. Most of those were relaxed by a learned potential and then loosely by DFT, which in a few left the potential's cell as it was.", "Without spin–orbit coupling, which lowers free atoms of Tl, Pb, Bi and Po, the cohesive energy is too high.", "The formation energy leaves out zero-point energy, which matters with so much hydrogen.", "A label such as Tl1 counts that element's sites, in the structure's order.", "The formation energy is relative to hcp Tl, H₂ molecules, trigonal Te and O₂ molecules.", "Our list of phases has no other structure of this formula, so none was compared.", "The gap in r²SCAN+rVV10 is typically 20 to 30% too narrow, by our tests."], "structure": {"cell": {"a": 7.095, "b": 8.145, "c": 9.138, "alpha": 101.91, "beta": 98.32, "gamma": 94.17}, "sites": [["Tl", "2i", 0.0715, 0.3713, 0.2892], ["Tl", "2i", 0.4156, 0.9466, 0.7974], ["H", "2i", 0.0806, 0.1053, 0.9256], ["H", "2i", 0.1332, 0.2681, 0.5939], ["H", "2i", 0.1801, 0.0585, 0.0756], ["H", "2i", 0.186, 0.3634, 0.8307], ["H", "2i", 0.2426, 0.7971, 0.0634], ["H", "2i", 0.2931, 0.3304, 0.9797], ["H", "2i", 0.3076, 0.6299, 0.9717], ["H", "2i", 0.2934, 0.6599, 0.5205], ["H", "2i", 0.4092, 0.6419, 0.3134], ["H", "2i", 0.3666, 0.529, 0.6171], ["H", "2i", 0.4168, 0.1472, 0.4982], ["H", "2i", 0.4823, 0.4439, 0.8145], ["Te", "2i", 0.1374, 0.9285, 0.3898], ["O", "2i", 0.0356, 0.2852, 0.66], ["O", "2i", 0.0903, 0.9445, 0.604], ["O", "2i", 0.1297, 0.9238, 0.1856], ["O", "2i", 0.205, 0.1186, -0.0042], ["O", "2i", 0.2804, 0.154, 0.4568], ["O", "2i", 0.2506, 0.5655, 0.5645], ["O", "2i", 0.3184, 0.7529, 0.9844], ["O", "2i", 0.289, 0.4131, 0.9161], ["O", "2i", 0.3519, 0.8173, 0.4287], ["O", "2i", 0.4478, 0.5322, 0.2651]], "relaxed_in": "r²SCAN+rVV10", "before_relaxation": {"source": "a guess, made by putting other elements into another crystal's structure, and relaxing or resizing it with learned potentials", "space_group": "P-1", "cell": {"a": 7.059, "b": 8.29, "c": 9.285, "alpha": 101.85, "beta": 98.2, "gamma": 94.28}, "sites": [["Tl", "2i", 0.0617, 0.3754, 0.3028], ["Tl", "2i", 0.4122, 0.9541, 0.7999], ["H", "2i", 0.0803, 0.1138, 0.9332], ["H", "2i", 0.1393, 0.2586, 0.5922], ["H", "2i", 0.1768, 0.0715, 0.083], ["H", "2i", 0.1933, 0.363, 0.8265], ["H", "2i", 0.2275, 0.7983, 0.0549], ["H", "2i", 0.2903, 0.3455, 0.9819], ["H", "2i", 0.2898, 0.634, 0.9606], ["H", "2i", 0.3202, 0.6694, 0.5276], ["H", "2i", 0.3954, 0.6426, 0.3056], ["H", "2i", 0.4001, 0.5469, 0.6303], ["H", "2i", 0.4179, 0.1437, 0.499], ["H", "2i", 0.493, 0.443, 0.8187], ["Te", "2i", 0.1361, 0.9283, 0.3881], ["O", "2i", 0.0415, 0.2814, 0.6572], ["O", "2i", 0.0922, 0.9444, 0.6019], ["O", "2i", 0.1275, 0.9257, 0.1865], ["O", "2i", 0.201, 0.1342, 0.0069], ["O", "2i", 0.2822, 0.1506, 0.4552], ["O", "2i", 0.2834, 0.5858, 0.5831], ["O", "2i", 0.2836, 0.7528, 0.9659], ["O", "2i", 0.2923, 0.4179, 0.9116], ["O", "2i", 0.3527, 0.8176, 0.4235], ["O", "2i", 0.4277, 0.5339, 0.2547]]}}, "values": {"formation_energy_eV_per_atom": -1.057, "energy_above_hull_meV_per_atom": 5, "cohesive_energy_eV_per_atom": 3.61, "band_gap_eV": 3.69, "gap_is_direct": false, "least_direct_gap_eV": 3.79, "density_g_per_cm3": 4.63, "volume_Å3_per_atom": 10.17, "magnetic_order": "none", "formation_energy_with_spin_orbit_eV_per_atom": -1.039, "band_gap_with_spin_orbit_eV": 3.66, "least_direct_gap_with_spin_orbit_eV": 3.76, "dimensions_of_bonding": 1, "is_polar": false, "nearest_neighbours_Å": {"H–O": 0.98, "Te–O": 1.85, "Tl–O": 2.68}, "neighbours": {"Tl1": "6 O at 2.75 to 3.13 Å [2 more O at 3.33 to 3.39 Å]", "Tl2": "7 O (3 at 2.68 to 2.74 and 4 at 3.12 to 3.29 Å) [2 more O at 3.40 to 3.41 Å]", "H1, H3, H4, H5, H7, H8, H9, H10 and H11": "1 O at 0.98 to 1.00 Å, facing 1 O at 1.65 to 1.75 Å (O–H···O 164 to 177°)", "H2, H6 and H12": "1 O at 0.98 Å, facing 1 O at 1.79 to 1.89 Å (O–H···O 146 to 161°)", "Te": "6 O at 1.85 to 2.01 Å [TeO₆ octahedron, angles 77 to 101°]", "O1 and O5": "1 H at 0.98 to 1.00 Å, 1 Te at 1.97 to 1.99 Å and 1 Tl at 2.92 Å (Te–O–Tl 106 to 128°)", "O2": "2 Te at 1.98 and 2.01 Å (103° apart) and 2 Tl at 2.69 and 3.13 Å", "O3 and O9": "3 H at 1.65 to 1.73 Å (bonded to other atoms) and 1 Te at 1.85 Å", "O4 and O7": "2 H at 0.98 to 1.00 Å (105 to 107° apart) and 2 Tl (1 at 2.68 to 2.74 and 1 at 3.12 to 3.20 Å) (Tl–O–Tl 75 to 77°)", "O6": "2 H at 0.99 Å (107° apart) and 2 Tl at 2.75 and 2.84 Å (Tl–O–Tl 100°)", "O8": "2 H at 0.98 Å (104° apart)", "O10": "2 H at 0.98 and 0.99 Å (105° apart) and 1 Tl at 2.95 Å"}, "shortest_distances_of_other_pairs_Å": {"Tl–Tl": 3.62}, "lowest_mixture_of_other_formulas": [{"formula": "H2O", "space_group": "R-3", "share_of_atoms": 0.72, "formation_energy_eV_per_atom": -1.067, "structure_is_from": "the Materials Project"}, {"formula": "Tl2TeO4", "space_group": "C2/c", "share_of_atoms": 0.28, "formation_energy_eV_per_atom": -1.051, "structure_is_from": "our own calculations"}], "energy_above_that_mixture_meV_per_atom": 5}, "notes_on_the_results": {"notes": ["DFT reaches this structure both by itself and after a learned potential has taken the relaxation's first steps. No distortion of lower symmetry was looked for, except any that an order of spins or orbitals brings, so the crystal may be unstable against one.", "Through its 6 O, Tl1 shares edges with 1 Tl and 1 Te, and corners with 1 Tl (Tl–O–Tl 88°) and 2 Te. Through its 7 O, Tl2 shares a face with 1 Tl, an edge with 1 Te, and corners with 1 Tl and 2 Te. Through its 6 O, Te shares edges with 2 Tl and 1 Te, and corners with 4 Tl.", "The strongest bonds, judged by their lengths, form chains and separate H₂O groups, and the shortest contact between those is H–O at 1.66 Å. That joins two of one kind of part, and not parts of different kinds. Between atoms other than H it is O–O at 2.64 Å.", "The relaxed crystal is itself among the listed phases, one built by analogy with a form of Rb₂H₁₂TeO₁₀.", "No moments survive from a start with parallel spins.", "The band gap is indirect, from Γ to the zone-boundary point k = (0, 0.5, −0.5). The least direct gap lies at a point near k = (0.01, 0.41, −0.36). Here k is in the reciprocal axes of the conventional cell."]}, "run_times": {"relaxation_and_ground_state": ["The learned potential PET-MAD, first guess at the structure, which DFT may not use (50 atoms): 33 s on 4 vCPUs (AMD EPYC).", "Our DFT code, r²SCAN+rVV10 single point, 3 runs (50 atoms): from 7 s (18 k-points) to 21 s (24 k-points, spin-polarised) on 16 vCPUs (Intel Xeon), summing to 45 s.", "Our DFT code, r²SCAN+rVV10 relaxation, 4 runs (50 atoms): from 13 s (18 k-points, 6 steps) to 31 s (24 k-points, 11 steps) on 16 vCPUs (Intel Xeon), summing to 97 s.", "Our DFT code, r²SCAN+rVV10 single point with band energies, 3 runs (50 atoms, 24 k-points): from 20 s (bands at 44 k-points) to 30 s (bands at 92 k-points) on 16 vCPUs (Intel Xeon), summing to 71 s.", "Our DFT code, r²SCAN+rVV10+SOC single point with band energies (50 atoms, 18 k-points, bands at 15 k-points): 49 s on 16 vCPUs (Intel Xeon).", "Together these used 72 vCPU-minutes."]}}